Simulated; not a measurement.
{"formula": "RhIrGe4", "space_group": "C2/c", "property": "plasma frequency and Fermi velocity", "method": {"name": "r²SCAN", "program": "The DFT code and BoltzTraP2 26.3.1", "known_error": "In our tests on 28 metals, its plasma frequencies missed the measured ones by 13% in the median and were mostly too high, most of all in the magnets Fe and FeSn, at 1.7 and 2.6 times the measured."}, "notes": ["BoltzTraP2 interpolated the bands from 13966 irreducible k-points. The sums over the Fermi surface are at 300 K, without spin–orbit coupling. The plasma frequency is Drude's, unscreened. All electrons are taken to have one mean free path λ, which isn't calculated. Correlations that make electrons heavier are left out."], "structure": {"cell": {"a": 8.343, "b": 8.343, "c": 7.215, "beta": 125.06}, "sites": [["Rh", "4e", 0, 0.1248, 0.25], ["Ir", "4e", 0, 0.625, 0.25], ["Ge", "8f", 0.1249, 0.1244, 0.9999], ["Ge", "8f", 0.1263, 0.3742, 0.4998]], "relaxed_in": "r²SCAN", "starting_structure": "a calculated one from the Alexandria database"}, "values": {"plasma_frequency_eV": 5.56, "rms_fermi_velocity_1e5_m_per_s": 7.22, "resistivity_times_mean_free_path_1e-16_ohm_m2": 12.3, "lowest_plasma_frequency_eV": 5.51, "highest_plasma_frequency_eV": 5.66, "resistivity_times_mean_free_path_along_best_axis_1e-16_ohm_m2": 12.0, "resistivity_times_mean_free_path_along_worst_axis_1e-16_ohm_m2": 12.4}, "ground_state": {"method": "r²SCAN", "program": "dft", "energy_above_hull_meV_per_atom": 73, "magnetic_order": "none"}, "notes_on_the_results": {"notes": ["The plasma frequency is 5.66 eV normal to the ab plane, 5.51 along b and 5.51 along a, with a root mean square of 5.56. On their own k-mesh, these sums have 0.39 states per eV and atom at the Fermi level.", "The resistivity times λ is 12.0 × 10⁻¹⁶ Ω m² at 8° from the normal to the ab plane and 12.4 across that direction, with a harmonic mean of 12.3.", "The remaining notes are on the crystal's structure and ground state.", "The crystal's structure is within 0.1 Å of space group I4_1/amd."]}, "run_times": {"this_property": ["r²SCAN single point with band energies, 26 runs (12 atoms, 245 k-points): from 17 s (bands at 113 k-points) to 2.0 min (bands at 1,271 k-points) on 16 vCPUs, summing to 21 min.", "BoltzTraP2, band interpolation and Boltzmann transport, 4 runs (12 atoms): from 8 s (8 bands, 113 irreducible k-points) to 28 s (8 bands, 2,186 irreducible k-points) on 4 vCPUs (AMD EPYC), summing to 65 s.", "BoltzTraP2, band interpolation and Boltzmann transport, 2 runs (12 atoms, 8 bands): 1.9 min (6,354 irreducible k-points) and 9.7 min (13,966 irreducible k-points) on 32 vCPUs.", "Together these used 12 vCPU-hours."]}}